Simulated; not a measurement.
{"formula": "Ba5CaZn4", "space_group": "P4/mmm", "property": "electric field gradients and quadrupole couplings", "method": {"name": "r²SCAN", "program": "dft", "known_error": "In our tests on 74 crystals, 83 quadrupole couplings of various elements lay typically 10% from the measured ones, and within 25% four times in five, though small ones can be far off."}, "notes": ["The gradients are for atoms at rest. Vzz is the tensor's principal value of largest size. A coupling is the size of eQVzz/h, for the isotope's tabulated quadrupole moment Q (Stone, IAEA, INDC(NDS)-0833, 2021). A site's number counts its element's sites in the structure's order."], "caution": "Some of these results are doubtful; see the notes after them.", "values": {"sites": {"Ba1": {"Vzz_1e21_V_per_m2": -0.29, "asymmetry": 0.0, "isotope": "137Ba", "quadrupole_coupling_size_MHz": 1.67, "highest_NQR_line_MHz": 0.835}, "Ba2": {"Vzz_1e21_V_per_m2": 0.1, "asymmetry": 0.0, "isotope": "137Ba", "quadrupole_coupling_size_MHz": 0.581, "highest_NQR_line_MHz": 0.29}, "Ba3": {"Vzz_1e21_V_per_m2": -1.83, "asymmetry": 0.0, "isotope": "137Ba", "quadrupole_coupling_size_MHz": 10.5, "highest_NQR_line_MHz": 5.23}, "Ca": {"Vzz_1e21_V_per_m2": 0.33, "asymmetry": 0.0, "isotope": "43Ca", "quadrupole_coupling_size_MHz": 0.328, "highest_NQR_line_MHz": 0.07}, "Zn1": {"Vzz_1e21_V_per_m2": -0.21, "asymmetry": 0.0, "Vzz_axis": "along c", "isotope": "67Zn", "quadrupole_coupling_size_MHz": 0.609, "highest_NQR_line_MHz": 0.183}, "Zn2": {"Vzz_1e21_V_per_m2": 0.56, "asymmetry": 0.0, "Vzz_axis": "along c", "isotope": "67Zn", "quadrupole_coupling_size_MHz": 1.64, "highest_NQR_line_MHz": 0.492}}}, "structure": {"cell": {"a": 4.087, "c": 22.61}, "sites": [["Ba", "1a", 0, 0, 0], ["Ba", "2g", 0, 0, 0.1814], ["Ba", "2g", 0, 0, 0.3577], ["Ca", "1d", 0.5, 0.5, 0.5], ["Zn", "2h", 0.5, 0.5, 0.0895], ["Zn", "2h", 0.5, 0.5, 0.273]], "relaxed_in": "r²SCAN", "starting_structure": "a calculated one from the Alexandria database"}, "ground_state": {"method": "r²SCAN", "program": "dft", "energy_above_hull_meV_per_atom": 54, "magnetic_order": "none"}, "notes_on_the_results": {"notes": ["At Zn2, a coarser mesh of k-points changes the gradient by 6%.", "At Ba1, Ba2, Ba3 and Ca, a coarser mesh of k-points may change the gradient by up to a quarter, or by 0.04 × 10²¹ V/m² where it is small."]}, "run_times": {"this_property": ["r²SCAN single point with electric field gradients, 2 runs (10 atoms): 10 s (484 k-points) and 20 s (1,176 k-points) on 16 vCPUs (AMD EPYC)."]}}